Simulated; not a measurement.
{"material": "KTa₀.₅Nb₀.₅O₃/SrHf₀.₂₅Ti₀.₇₅O₃ on SrHf₀.₂₅Ti₀.₇₅O₃(001)", "family": "junctions of perovskite oxides", "design": {"substrate": "SrHf0.25Ti0.75O3", "face": "001", "first": "KTa0.5Nb0.5O3", "second": "SrHf0.25Ti0.75O3"}, "junction": "KTa₀.₅Nb₀.₅O₃/SrHf₀.₂₅Ti₀.₇₅O₃ on SrHf₀.₂₅Ti₀.₇₅O₃(001)", "structure": "perovskite", "substrate": "SrHf₀.₂₅Ti₀.₇₅O₃", "face": "(001)", "method": {"program": "dft", "version": "0.2.0 for most permittivities and relaxations of superlattices", "settings": "PAW at 520 eV. Each layer is relaxed in r²SCAN as a strained bulk crystal. Its band edges are those of a dielectric-dependent hybrid, which is PBE0 with its share of exact exchange set once to the inverse of the layer's electronic permittivity in r²SCAN. r²SCAN adds the shifts from a finer k-mesh and from spin–orbit coupling. The potentials at the atoms of an r²SCAN superlattice line up the two layers, whose middles are held while the interfaces relax, and the barriers are the mean of its two interfaces'."}, "check_against_measurements": {"summary": "The barrier for holes was compared with five measured junctions (Schafranek et al., 2011; Treske et al., 2015; Baniecki et al., 2017; Kim et al., 2019; Hoffmann et al., 2026), which are too few for a verdict. Two of the five are photoemission values that their authors think 0.3 and 0.4 eV too small, and two more junctions were left out since laboratories disagree. Its mean error was 0.58 eV in a value, more than the measured values' mean size of 0.34 eV, and 0.43 eV in a change between two junctions, which beats predicting no change (0.73 eV) only through one of the five. Two barriers calculated as 1.1 eV were measured as 0.16 and 0.30 eV, and one calculated as −0.54 eV as 0.15 eV. HSE06, which hadn't been chosen beforehand, did better on the same five, with 0.37 eV in a value and 0.16 eV in a change. The barrier for electrons did worse than predicting no change, with a mean error of 1.2 eV on six junctions, whose values were derived from valence offsets and gaps, or from tunnelling fits that their authors call underestimates (Kim et al., 2017 and 2019; Cho et al., 2021). Alloys and the gaps are unchecked.", "properties": {"barrier for holes": {"bar": "missed, with too few cases, an error in a change of 0.43 eV, against a bar of 0.35 and 0.73 for predicting no change, and an error in a value of 0.58 eV, against a bar of 0.17", "least_change_taken_as_resolved": "0.75 eV"}}, "failed": {"barrier for electrons": "an error in a change of 0.83 eV, against a bar of 0.13 and 0.27 for predicting no change"}}, "warnings": "An alloy is one small ordered cell, the interfaces are undoped, and the atoms don't vibrate. Whether a layer could be grown, or would relax its strain, separate or take another structure, is untested. Each bulk layer keeps a centre of inversion, so a ferroelectric is calculated unpolarised. The superlattice's free planes can polarise. In five junctions with a titanate, barring their moves in the plane changed the r²SCAN line-up by up to 0.05 eV. Relaxed in the DFT code's r²SCAN, eleven alloys' lattice constants lay from 0.1% below to 0.8% above the interpolated ones, so an alloy's strains can be out by that much. Two B cations in equal amounts are in rock-salt order, whose gap may be far from a random alloy's. The layers share an AO plane at one interface and a BO₂ plane at the other, and the barriers are the mean of the two. Those planes leave no charge even where the cations' valences differ, so any electron gas is left out.", "definitions": "The barrier for electrons is the second layer's conduction edge less the first's, and that for holes is the first's valence edge less the second's. Of the four methods, the last is the result, and the only one that the check against measurements speaks of. The substrate only sets the lattice in the plane. Strain is positive under tension, against a lattice that in an alloy is interpolated linearly between calculated ones.", "barriers_from_the_first_layer_into_the_second_eV": {"r²SCAN": {"electrons": 0.245, "holes": -0.134}, "HSE06": {"electrons": 0.424, "holes": -0.14}, "dielectric-dependent hybrid": {"electrons": 0.389, "holes": -0.114}, "that hybrid with spin–orbit coupling": {"electrons": 0.468, "holes": -0.114}}, "calculated_alignment": "staggered (type II)", "layers": [{"material": "KTa₀.₅Nb₀.₅O₃", "is_an_ordered_model_of_an_alloy": true, "strains_along_the_cell_vectors_in_the_plane_percent": [-1.04, -1.04], "principal_strains_in_the_plane_percent": [-1.04, -1.04], "strain_along_the_growth_percent": 0.4, "mean_bonds_A": {"Ta–O": 1.984, "Nb–O": 1.986}, "mean_B_O_B_angles_degrees": {"in the plane": 180.0, "across the plane": 180.0}, "electronic_permittivity_r2scan": 5.27, "share_of_exact_exchange": 0.19, "orbitals_of_the_edges_r2scan": {"valence": {"O 2p": 1.0}, "conduction": {"Ta 5d": 0.426, "Nb 4d": 0.569}}, "gap_eV": {"r²SCAN": 2.272, "HSE06": 3.193, "dielectric-dependent hybrid": 3.421, "that hybrid with spin–orbit coupling": 3.337}, "structure_before_relaxing_A": {"symbols": ["O", "O", "O", "O", "O", "O", "O", "O", "O", "O", "O", "O", "Ta", "Nb", "Nb", "Ta", "K", "K", "K", "K"], "cell": [[5.588, 0.0, 0.0], [0.0, 5.588, 0.0], [0.0, 0.0, 8.036485]], "positions": [[1.2573, 1.5367, -0.200914], [4.0513, 1.2573, 0.200914], [1.5367, 4.3307, -0.200914], [4.3307, 4.0513, 0.200914], [0.279398, 0.0, 2.009121], [2.514602, 2.794, 2.009121], [1.2573, 1.5367, 4.219156], [4.0513, 1.2573, 3.817329], [1.5367, 4.3307, 4.219156], [4.3307, 4.0513, 3.817329], [-0.279398, 0.0, 6.027364], [3.073398, 2.794, 6.027364], [0.0, 0.0, 0.0], [2.794, 2.794, 0.0], [0.0, 0.0, 4.018243], [2.794, 2.794, 4.018243], [2.794, 0.0, 2.009121], [0.0, 2.794, 2.009121], [2.794, 0.0, 6.027364], [0.0, 2.794, 6.027364]]}, "structure_after_relaxing_A": {"symbols": ["O", "O", "O", "O", "O", "O", "O", "O", "O", "O", "O", "O", "Ta", "Nb", "Nb", "Ta", "K", "K", "K", "K"], "cell": [[5.588, 0.0, 0.0], [0.0, 5.588, 0.0], [-3.7e-05, 0.0, 8.018321]], "positions": [[1.39686, 1.397104, 8.018212], [4.190892, 1.396893, 0.000109], [1.397072, 4.191107, 8.018212], [4.191104, 4.190896, 0.000109], [7.3e-05, -3.3e-05, 2.001011], [2.793908, 2.793967, 2.008149], [1.396873, 1.397107, 4.009269], [4.190878, 1.396896, 4.009051], [1.397085, 4.191104, 4.00927], [4.19109, 4.190893, 4.009052], [5.58789, 3.3e-05, 6.01731], [2.794055, 2.794033, 6.010172], [-0.0, -0.0, 0.0], [2.794, 2.794, -0.0], [-1.8e-05, -0.0, 4.009161], [2.793982, 2.794, 4.009161], [2.793953, -8e-06, 2.004583], [2.8e-05, 2.793992, 2.004577], [2.79401, 8e-06, 6.013738], [-6.5e-05, 2.794008, 6.013744]]}}, {"material": "SrHf₀.₂₅Ti₀.₇₅O₃", "is_an_ordered_model_of_an_alloy": true, "strains_along_the_cell_vectors_in_the_plane_percent": [0.0, 0.0], "principal_strains_in_the_plane_percent": [0.0, 0.0], "strain_along_the_growth_percent": 0.5, "mean_bonds_A": {"Hf–O": 2.058, "Ti–O": 1.968}, "mean_B_O_B_angles_degrees": {"in the plane": 167.2, "across the plane": 174.1}, "electronic_permittivity_r2scan": 5.19, "share_of_exact_exchange": 0.193, "orbitals_of_the_edges_r2scan": {"valence": {"O 2p": 0.996}, "conduction": {"Ti 3d": 0.996}}, "gap_eV": {"r²SCAN": 2.384, "HSE06": 3.477, "dielectric-dependent hybrid": 3.696, "that hybrid with spin–orbit coupling": 3.691}, "structure_before_relaxing_A": {"symbols": ["O", "O", "O", "O", "O", "O", "O", "O", "O", "O", "O", "O", "Hf", "Ti", "Ti", "Ti", "Sr", "Sr", "Sr", "Sr"], "cell": [[5.588, 0.0, 0.0], [0.0, 5.588, 0.0], [0.0, 0.0, 7.902]], "positions": [[1.2573, 1.5367, -0.197566], [4.0513, 1.2573, 0.197566], [1.5367, 4.3307, -0.197566], [4.3307, 4.0513, 0.197566], [0.279378, 0.0, 1.9755], [2.514622, 2.794, 1.9755], [1.2573, 1.5367, 4.148566], [4.0513, 1.2573, 3.753434], [1.5367, 4.3307, 4.148566], [4.3307, 4.0513, 3.753434], [-0.279378, 0.0, 5.9265], [3.073378, 2.794, 5.9265], [0.0, 0.0, 0.0], [2.794, 2.794, 0.0], [0.0, 0.0, 3.951], [2.794, 2.794, 3.951], [2.794, 0.0, 1.9755], [0.0, 2.794, 1.9755], [2.794, 0.0, 5.9265], [0.0, 2.794, 5.9265]]}, "structure_after_relaxing_A": {"symbols": ["O", "O", "O", "O", "O", "O", "O", "O", "O", "O", "O", "O", "Hf", "Ti", "Ti", "Ti", "Sr", "Sr", "Sr", "Sr"], "cell": [[5.588, 0.0, 0.0], [0.0, 5.588, 0.0], [0.002628, -0.016954, 7.94114]], "positions": [[1.201137, 1.659206, 7.871643], [3.911655, 1.19811, 0.067652], [1.678972, 4.372936, 7.873487], [4.38949, 3.91184, 0.069496], [0.105548, -0.000423, 2.048456], [2.696877, 2.796203, 2.004028], [1.452285, 1.336286, 4.03766], [4.244799, 1.442674, 3.902929], [1.345829, 4.128372, 4.03821], [4.138342, 4.23476, 3.90348], [5.48508, -0.016531, 5.892684], [2.89375, 2.774843, 5.937112], [-0.0, 0.0, -0.0], [2.794, 2.794, -0.0], [0.001314, -0.008477, 3.97057], [2.795314, 2.785523, 3.97057], [2.788989, -0.017895, 2.052756], [0.007985, 2.779866, 2.053152], [2.801638, 0.000941, 5.888384], [-0.005358, 2.79118, 5.887988]]}}], "superlattice": {"thicknesses_A": {"KTa₀.₅Nb₀.₅O₃": 22.1, "SrHf₀.₂₅Ti₀.₇₅O₃": 25.8}, "atoms_held": [1, 3, 6, 8, 11, 14, 17, 20, 23, 26, 29, 31, 34, 36, 39, 42, 45, 48, 51, 53, 56, 59, 63, 66, 70, 73, 76, 79, 82, 85, 89, 92, 95, 98, 102, 105, 108, 111, 115, 118], "structure_before_relaxing_A": {"symbols": ["O", "O", "O", "O", "O", "O", "O", "O", "O", "O", "O", "O", "O", "O", "O", "O", "O", "O", "O", "O", "O", "O", "O", "O", "O", "O", "O", "O", "O", "O", "O", "O", "O", "Ta", "Ta", "Ta", "Nb", "Nb", "Nb", "Nb", "Nb", "Ta", "Ta", "Ta", "K", "K", "K", "K", "K", "K", "K", "K", "K", "K", "K", "O", "O", "O", "O", "O", "O", "O", "O", "O", "O", "O", "O", "O", "O", "O", "O", "O", "O", "O", "O", "O", "O", "O", "O", "O", "O", "O", "O", "O", "O", "O", "O", "O", "O", "O", "O", "O", "O", "O", "Hf", "Hf", "Hf", "Ti", "Ti", "Ti", "Ti", "Ti", "Ti", "Ti", "Ti", "Ti", "Ti", "Sr", "Sr", "Sr", "Sr", "Sr", "Sr", "Sr", "Sr", "Sr", "Sr", "Sr", "Sr", "Sr"], "cell": [[5.588, 0.0, 0.0], [0.0, 5.588, 0.0], [0.008439, -0.055101, 47.859088]], "positions": [[1.405336, 1.342004, 47.858979], [1.39686, 1.397104, 8.018212], [1.396823, 1.397104, 16.036533], [4.190855, 1.396893, 8.01843], [4.190818, 1.396893, 16.036751], [1.405548, 4.136006, 47.858979], [1.397072, 4.191107, 8.018212], [1.397035, 4.191107, 16.036533], [4.191067, 4.190896, 8.01843], [4.19103, 4.190896, 16.036751], [5.588073, -3.3e-05, 2.001011], [5.588036, -3.3e-05, 10.019332], [5.587999, -3.3e-05, 18.037653], [2.793908, 2.793967, 2.008149], [2.793871, 2.793967, 10.02647], [2.793834, 2.793967, 18.044791], [1.396873, 1.397107, 4.009269], [1.396836, 1.397107, 12.02759], [1.396799, 1.397107, 20.045911], [4.190878, 1.396896, 4.009051], [4.190841, 1.396896, 12.027372], [4.190804, 1.396896, 20.045693], [1.397085, 4.191104, 4.00927], [1.397048, 4.191104, 12.027591], [1.397011, 4.191104, 20.045912], [4.19109, 4.190893, 4.009052], [4.191053, 4.190893, 12.027373], [4.191016, 4.190893, 20.045694], [5.58789, 3.3e-05, 6.01731], [5.587853, 3.3e-05, 14.035631], [2.794055, 2.794033, 6.010172], [2.794018, 2.794033, 14.028493], [2.793981, 2.794033, 22.046814], [-0.0, -0.0, -0.0], [5.587963, -0.0, 8.018321], [5.587926, -0.0, 16.036642], [2.793963, 2.794, 8.018321], [2.793926, 2.794, 16.036642], [5.587982, -0.0, 4.009161], [5.587945, -0.0, 12.027482], [5.587908, -0.0, 20.045803], [2.793982, 2.794, 4.009161], [2.793945, 2.794, 12.027482], [2.793908, 2.794, 20.045803], [2.793953, -8e-06, 2.004583], [2.793916, -8e-06, 10.022904], [2.793879, -8e-06, 18.041225], [5.588028, 2.793992, 2.004577], [5.587991, 2.793992, 10.022898], [5.587954, 2.793992, 18.041219], [2.79401, 8e-06, 6.013738], [2.793973, 8e-06, 14.032059], [5.587935, 2.794008, 6.013744], [5.587898, 2.794008, 14.032065], [5.587861, 2.794008, 22.050386], [1.199065, 1.671921, 23.966171], [1.201693, 1.654968, 31.907311], [1.204321, 1.638013, 39.848451], [3.912211, 1.193871, 24.10332], [3.914839, 1.176917, 32.04446], [3.917467, 1.159964, 39.9856], [3.911655, 1.19811, 0.067652], [1.6769, 4.385652, 23.968015], [1.679528, 4.368698, 31.909155], [1.682156, 4.351744, 39.850295], [4.390046, 3.907601, 24.105164], [4.392674, 3.890648, 32.046304], [4.395302, 3.873694, 39.987444], [4.38949, 3.91184, 0.069496], [0.106104, -0.004662, 26.084124], [0.108732, -0.021616, 34.025264], [0.11136, -0.03857, 41.966404], [2.697433, 2.791964, 26.039696], [2.700061, 2.77501, 33.980836], [2.702689, 2.758057, 41.921976], [1.452841, 1.332048, 28.073328], [1.455469, 1.315094, 36.014468], [1.458097, 1.29814, 43.955608], [4.245355, 1.438436, 27.938597], [4.247983, 1.421482, 35.879737], [4.250611, 1.404528, 43.820877], [1.346385, 4.124133, 28.073878], [1.349013, 4.10718, 36.015018], [1.351641, 4.090226, 43.956158], [4.138898, 4.230521, 27.939148], [4.141526, 4.213567, 35.880288], [4.144154, 4.196613, 43.821428], [5.483008, -0.003815, 21.987212], [5.485636, -0.020769, 29.928352], [5.488264, -0.037723, 37.869492], [5.490892, 5.533323, 45.810632], [2.894306, 2.770604, 29.97278], [2.896934, 2.75365, 37.91392], [2.899562, 2.736697, 45.85506], [5.588556, -0.004239, 24.035668], [5.591184, -0.021193, 31.976808], [5.593812, -0.038147, 39.917948], [2.794556, 2.789761, 24.035668], [2.797184, 2.772808, 31.976808], [2.799812, 2.755854, 39.917948], [2.794, 2.794, 0.0], [5.58987, -0.012716, 28.006238], [5.592498, -0.02967, 35.947378], [5.595126, -0.046624, 43.888518], [2.79587, 2.781285, 28.006238], [2.798498, 2.76433, 35.947378], [2.801126, 2.747376, 43.888518], [2.789545, -0.022134, 26.088424], [2.792173, -0.039088, 34.029564], [2.794801, 5.531959, 41.970704], [0.008541, 2.775628, 26.08882], [0.011169, 2.758674, 34.02996], [0.013797, 2.74172, 41.9711], [2.799566, 0.013656, 21.982912], [2.802194, -0.003298, 29.924052], [2.804822, -0.020252, 37.865192], [2.80745, -0.037206, 45.806332], [5.583198, 2.786942, 29.923656], [5.585826, 2.769988, 37.864796], [5.588454, 2.753034, 45.805936]]}, "structure_after_relaxing_A": {"symbols": ["O", "O", "O", "O", "O", "O", "O", "O", "O", "O", "O", "O", "O", "O", "O", "O", "O", "O", "O", "O", "O", "O", "O", "O", "O", "O", "O", "O", "O", "O", "O", "O", "O", "Ta", "Ta", "Ta", "Nb", "Nb", "Nb", "Nb", "Nb", "Ta", "Ta", "Ta", "K", "K", "K", "K", "K", "K", "K", "K", "K", "K", "K", "O", "O", "O", "O", "O", "O", "O", "O", "O", "O", "O", "O", "O", "O", "O", "O", "O", "O", "O", "O", "O", "O", "O", "O", "O", "O", "O", "O", "O", "O", "O", "O", "O", "O", "O", "O", "O", "O", "O", "Hf", "Hf", "Hf", "Ti", "Ti", "Ti", "Ti", "Ti", "Ti", "Ti", "Ti", "Ti", "Ti", "Sr", "Sr", "Sr", "Sr", "Sr", "Sr", "Sr", "Sr", "Sr", "Sr", "Sr", "Sr", "Sr"], "cell": [[5.588, 0.0, 0.0], [0.0, 5.588, 0.0], [0.008439, -0.055101, 47.859088]], "positions": [[1.40145, 1.348336, 47.735961], [1.39686, 1.397104, 8.018212], [1.394651, 1.395276, 16.031304], [4.190855, 1.396893, 8.01843], [4.193523, 1.394642, 16.035411], [1.408485, 4.133971, 47.740244], [1.397072, 4.191107, 8.018212], [1.395504, 4.192979, 16.030639], [4.191067, 4.190896, 8.01843], [4.19445, 4.191883, 16.035714], [5.598148, 0.004839, 1.978389], [5.588036, -3.3e-05, 10.019332], [5.596444, -0.001133, 18.026593], [2.786096, 2.799778, 1.981986], [2.793871, 2.793967, 10.02647], [2.786317, 2.793671, 18.029956], [1.393051, 1.400534, 3.995628], [1.396836, 1.397107, 12.02759], [1.428681, 1.365997, 20.071361], [4.193983, 1.39721, 3.989533], [4.190841, 1.396896, 12.027372], [4.186767, 1.389844, 20.033882], [1.396915, 4.200895, 3.995622], [1.397048, 4.191104, 12.027591], [1.408639, 4.200851, 20.065291], [4.196766, 4.197656, 3.989503], [4.191053, 4.190893, 12.027373], [4.163598, 4.22011, 20.043464], [5.587074, 0.002173, 6.010266], [5.587853, 3.3e-05, 14.035631], [2.796126, 2.796551, 6.004696], [2.794018, 2.794033, 14.028493], [2.824129, 2.785226, 22.009018], [0.007329, 0.021417, 0.035266], [5.587963, 0.0, 8.018321], [5.588677, -0.000238, 16.009717], [2.793963, 2.794, 8.018321], [2.793495, 2.793848, 16.05271], [5.590235, 0.004671, 4.032515], [5.587945, 0.0, 12.027482], [5.591685, 0.000317, 20.000694], [2.795144, 2.798834, 3.953341], [2.793945, 2.794, 12.027482], [2.802079, 2.794847, 20.084576], [2.798145, 0.010658, 1.963836], [2.793916, -8e-06, 10.022904], [2.795782, 0.000246, 18.016162], [5.592371, 2.80419, 1.963528], [5.587991, 2.793992, 10.022898], [5.589852, 2.793917, 18.029604], [2.794339, 0.001969, 6.004939], [2.793973, 8e-06, 14.032059], [5.587871, 2.796287, 6.004959], [5.587898, 2.794008, 14.032065], [5.594566, 2.795779, 22.097609], [1.311196, 1.569318, 24.094677], [1.201693, 1.654968, 31.907311], [1.202925, 1.639382, 39.867201], [3.979918, 1.256858, 24.110238], [3.914839, 1.176917, 32.04446], [3.911669, 1.153179, 39.983797], [4.177643, 1.395486, -0.086073], [1.634357, 4.332966, 24.027877], [1.679528, 4.368698, 31.909155], [1.684909, 4.352441, 39.871271], [4.293074, 4.006132, 24.177972], [4.392674, 3.890648, 32.046304], [4.401593, 3.866608, 39.987244], [4.186662, 4.181105, -0.08155], [0.084856, -0.012267, 26.106848], [0.108732, -0.021616, 34.025264], [0.077552, -0.034508, 41.985674], [2.721676, 2.791078, 26.072243], [2.700061, 2.77501, 33.980836], [2.733475, 2.755319, 41.938731], [1.459371, 1.334514, 28.083229], [1.455469, 1.315094, 36.014468], [1.444851, 1.307722, 43.95488], [4.251874, 1.448433, 27.960564], [4.247983, 1.421482, 35.879737], [4.238144, 1.388282, 43.879675], [1.351139, 4.123254, 28.082187], [1.349013, 4.10718, 36.015018], [1.361934, 4.103468, 43.948648], [4.136968, 4.23379, 27.969477], [4.141526, 4.213567, 35.880288], [4.160427, 4.183786, 43.87336], [5.549367, -0.002497, 21.973131], [5.493048, -0.018988, 29.936179], [5.488264, -0.037723, 37.869492], [5.55127, 5.531651, 45.861228], [2.891583, 2.770266, 29.9859], [2.896934, 2.75365, 37.91392], [2.841369, 2.749093, 45.865576], [5.596161, -0.007831, 24.045831], [5.591184, -0.021193, 31.976808], [5.59329, -0.038774, 39.927697], [2.792967, 2.789376, 24.145713], [2.797184, 2.772808, 31.976808], [2.804947, 2.754104, 39.921791], [2.810893, 2.822976, -0.008218], [5.595026, -0.008882, 28.009713], [5.592498, -0.02967, 35.947378], [5.60005, -0.048637, 43.916814], [2.804209, 2.78628, 28.044676], [2.798498, 2.76433, 35.947378], [2.79944, 2.74627, 43.904148], [2.795993, -0.012462, 26.089111], [2.792173, -0.039088, 34.029564], [2.798103, 5.530931, 41.992081], [0.009344, 2.781334, 26.094496], [0.011169, 2.758674, 34.02996], [0.011539, 2.739884, 41.992451], [2.802442, 0.010839, 22.118745], [2.80502, -0.001818, 29.929003], [2.804822, -0.020252, 37.865192], [2.807674, -0.043033, 45.852323], [5.586987, 2.788808, 29.929567], [5.585826, 2.769988, 37.864796], [5.59607, 2.748643, 45.852087]]}}, "run_times": ["r²SCAN relaxation of a strained layer in the DFT code, 4 runs (20 atoms): 30 to 78 s each on 16 vCPUs (AMD EPYC).", "r²SCAN bands and permittivity of a strained layer in the DFT code, 2 runs (20 atoms): 55 to 98 s each on 16 vCPUs (AMD EPYC).", "r²SCAN, HSE06, dielectric-dependent hybrid and spin–orbit levels of a strained layer in the DFT code, 2 runs (20 atoms): 104 to 199 s each on 16 vCPUs (AMD EPYC, Intel Xeon).", "r²SCAN relaxation of the superlattice (120 atoms): 325 s on 16 vCPUs (AMD EPYC)."]}